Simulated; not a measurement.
{"formula": "YScRuSi2", "space_group": "I-4m2", "property": "Bader charges", "method": {"name": "r²SCAN, with Bader's analysis of the density", "program": "our DFT code", "known_error": "In our tests on over 100 crystals, our DFT code's and VASP's mean charges of an element differed by 0.01 e in the median, and by about 0.3 e at most, in perchlorates, where our DFT code's match a calculation with all the electrons."}, "notes": ["A Bader charge is not an oxidation state: in a salt it's usually smaller, and in an alloy it also counts how the atoms share the space.", "Our own script averages the atoms' charges, and gives any maximum of the density on a bond between two like atoms of a non-metal or metalloid to those atoms.", "Electrons between the atoms, as in an electride, count as an atom's unless the density has a maximum there."], "values": {"mean_charges_e": {"Y": 1.67, "Sc": 1.49, "Ru": -1.09, "Si": -1.04}, "mean_basin_volumes_Å3": {"Y": 15.5, "Sc": 10.3, "Ru": 22.8, "Si": 20.9}}, "structure": {"cell": {"a": 4, "c": 11.304}, "sites": [["Y", "2a", 0, 0, 0], ["Sc", "2c", 0, 0.5, 0.25], ["Ru", "2d", 0, 0.5, 0.75], ["Si", "4e", 0, 0, 0.396]], "relaxed_in": "r²SCAN", "starting_structure": "a calculated one from the Alexandria database"}, "ground_state": {"method": "r²SCAN", "program": "our DFT code", "energy_above_hull_meV_per_atom": 102, "magnetic_order": "none"}, "run_times": {"this_property": ["Our DFT code, r²SCAN single point with Bader charges (5 atoms, 972 k-points): 20 s on 4 vCPUs (Intel Xeon)."]}}